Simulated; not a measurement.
{"formula": "Mg3Ga2S6", "space_group": "R3", "property": "band gap", "method": {"name": "HSE06, without phonons or spin–orbit coupling, but for the values that name the coupling", "program": "dft", "known_error": "In our tests on 150 semiconductors to which it gave 1 to 4 eV, HSE06 missed the measured gap by 0.3 eV on average, and was up to about 1 eV too narrow in ionic ones."}, "notes": ["Coordinates of k are in the reciprocal axes of the conventional cell."], "structure": {"cell": {"a": 6.847, "c": 18.776}, "sites": [["Mg", "9b", 0.0048, 0.3163, 0], ["Ga", "3a", 0, 0, 0.1697], ["Ga", "3a", 0, 0, 0.5062], ["S", "3a", 0, 0, 0.2916], ["S", "3a", 0, 0, 0.6289], ["S", "3a", 0, 0, 0.9505], ["S", "9b", 0.0366, 0.3352, 0.1314]], "relaxed_in": "r²SCAN", "starting_structure": "a calculated one, made by putting other elements into a structure from the Materials Project or the Crystallography Open Database and relaxing it with the learned potential PET-OMat"}, "values": {"band_gap_eV": 3.21, "gap_type": "direct", "valence_top_at": "Γ", "conduction_bottom_at": "Γ", "least_direct_gap_eV": 3.21, "band_gap_with_spin_orbit_eV": 3.21}, "ground_state": {"method": "r²SCAN", "program": "dft", "energy_above_hull_meV_per_atom": 54, "band_gap_eV": 2.57, "magnetic_order": "none"}, "notes_on_the_results": {"notes": ["The valence bands are as high at a point near k = (0.16, 0.06, 0), to within 0.01 eV.", "Spin–orbit coupling doesn't change the gap in r²SCAN on this structure, and so is taken not to change HSE06's."]}, "run_times": {"this_property": ["HSE06 single point with band energies (11 atoms, 50 k-points, bands at 3 k-points): 34 s on 16 vCPUs (AMD EPYC).", "r²SCAN+SOC single point with band energies (11 atoms, 50 k-points, with a search for the band edges over many further k-points): 27 s on 16 vCPUs (AMD EPYC).", "Together these used 16 vCPU-minutes.", "Of these, the runs added for a study of the band edges with spin–orbit coupling (methods run: r²SCAN+SOC) used 7.2 vCPU-minutes.", "A calculation may also rest on runs that weren't added for it."]}}